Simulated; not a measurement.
{"formula": "TiPt", "space_group": "Pmma", "property": "relaxed structure and ground state", "method": {"name": "r²SCAN+D3", "program": "dft", "in_general": "The crystal is relaxed with density functional theory in a plane-wave PAW code, using r²SCAN+D3, with spin. That is r²SCAN, a meta-GGA functional, with the D3(BJ) correction for dispersion forces. DFT starts from a learned potential's guess (PET-MAD or PET-OMat) where that lies near the starting structure, and from the starting structure too where the guess goes far. A few collinear magnetic orders are tried wherever a moment survives, and the relaxation keeps the starting symmetry unless such an order lowers it. All this is at 0 K, for perfectly ordered crystals, without zero-point energy, spin–orbit coupling or a Hubbard U. D3 adds an attraction between pairs of atoms, whose strength goes by their elements and their numbers of neighbours. It is used with Becke–Johnson damping and without its three-body term. D4 has one, but its pair terms differ too, since they depend on charges and have other fitted numbers. In the binding between layers, chains or molecules, that difference outweighed the triples in about half of 38 crystals that we compared. For some elements the pairs' strength can change abruptly with the number of neighbours, which put steps of up to 75 meV per atom in the energies of their measured crystals as we scaled the cells. Such steps turned up with Cr, Mn, Fe, Co, Ni, Ge, Mo, Tc, Ru, Pd, In, Sn, W, Re, Tl and Pb, though seldom with some of them."}, "values": {"volume_Å3_per_atom": 15.2, "density_g_per_cm3": 13.27, "formation_energy_eV_per_atom": -1.009, "band_gap_eV": 0.0, "magnetic_order": "antiferromagnetic", "net_spin_moment_μB_per_formula_unit": 0.0, "largest_atomic_spin_moment_μB": 0.31}, "structure": {"cell": {"a": 4.569, "b": 2.759, "c": 4.823}, "sites": [["Ti", "2e", 0.25, 0, 0.1979], ["Pt", "2f", 0.25, 0.5, 0.687]], "relaxed_in": "r²SCAN+D3", "starting_structure": "a calculated one from the Materials Project", "before_relaxation": {"space_group": "Pmma", "cell": {"a": 4.6, "b": 2.768, "c": 4.85}, "sites": [["Ti", "2e", 0.25, 0, 0.1988], ["Pt", "2f", 0.25, 0.5, 0.6878]]}}, "notes_on_the_results": {"notes": ["Relaxed TiPt: space group Pmma, 4 atoms in the primitive cell, 15.20 Å³ per atom, 13.27 g/cm³", "Neighbours: Ti has 8 Pt (6 at 2.73 and 2 at 2.82 Å) and 4 Ti (2 at 2.76 and 2 at 2.98 Å) [anticuboctahedron]. Pt has 8 Ti (6 at 2.73 and 2 at 2.82 Å) and 4 Pt (2 at 2.76 and 2 at 2.91 Å) [anticuboctahedron].", "Formation energy: −1.009 eV per atom, from ω-Ti (space group P6/mmm; r²SCAN+D3 puts this form 22 meV per atom lower than hcp Ti) and fcc Pt (space group Fm-3m).", "Magnetism: undecided, since the lowest states are too close to rank with confidence. The results here are for one of them, which is antiferromagnetic, with no net moment. Spins are parallel out to 2.98 Å, and opposed in all of the Ti–Ti pairs at 3.70 Å and in none at 4.06 Å. The spins form (001) layers 1.9 to 2.9 Å apart, two up and two down. The moments within atomic spheres, whose radii are about 0.4 of each atom's shortest bond and so grow with it, are Ti ±0.31 μB. DFT often gives a metal weak moments that the real one lacks, so these may not be real.", "This is the lowest state found from nine collinear starts. With each relaxed and with the full k-points, this state lies 1.3 meV per Ti below the state without moments.", "Band gap (r²SCAN+D3): none, so it is a metal. The density of states at the Fermi level, averaged over about 0.1 eV, is 0.76 per eV per atom."]}, "run_times": {"this_calculation": ["r²SCAN+D3 single point, 12 runs: from 6 s (4 atoms, 144 k-points, spin-polarised) to 26 s (4 atoms, 540 k-points, spin-polarised, light settings) on 4 vCPUs, summing to 2.6 min.", "r²SCAN+D3 single point (8 atoms, 1,700 k-points, spin-polarised): 15 s on 16 vCPUs (AMD EPYC).", "r²SCAN+D3 relaxation, 5 runs: from 8 s (4 atoms, 600 k-points, spin-polarised, 6 steps) to 14 s (4 atoms, 3,400 k-points, 6 steps) on 16 vCPUs, summing to 53 s.", "r²SCAN+D3 single point with band energies (8 atoms, 1,700 k-points, bands at 327 k-points, spin-polarised): 20 s on 16 vCPUs (AMD EPYC).", "s-dftd3, D3 dispersion energies at several volumes (4 atoms): 1 s on 4 vCPUs (AMD EPYC).", "Together these used 34 vCPU-minutes."]}}